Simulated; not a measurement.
{"fragment": "SiH3N(CH3)2", "formula": "SiC2H9N", "covered_by": "Si*, 21 in the cell, or 16.9 a nm²", "face": "tetragonal MoSi₂(112)", "about": "Part of a network of reactions for the thermal atomic layer deposition of MoSi2 on itself. The slab was cut from the crystal at rev-vdW-DF2's lattice (a = 3.215, c = 7.867 Å), and is 8.3 Å thick, with its lowest 57% of atoms held and Si outermost. In rev-vdW-DF2 it had the lowest surface energy of 19 endings of 9 low-index faces that aren't polar, each in its smallest cell, at chemical potentials midway between those of the film's equilibria with its two neighbouring solids. In rev-vdW-DF2's tests of this slab with Cl, CO and an adatom, a finer k-mesh than the energies' moved an energy of adsorption by up to 0.02 eV (1.8%), a wider cell (where the site was the same) by 0.03 eV (2.3%), and more held layers by 0.09 eV (7.4%), where the percentages are of those energies' mean size. Its outer atoms shift off their symmetric places, in patterns that lie within 0.02 eV a cell of one another. The film is taken to be this form of the crystal, though it may grow in another, or be amorphous.", "method": "Plane-wave PAW DFT in our DFT code. rev-vdW-DF2 made the structures and vibrations, from starts that learned potentials proposed, and r²SCAN+rVV10, optB88-vdW and RPBE are single points on those structures. optB88-vdW is close kin to rev-vdW-DF2, so their agreement shows little. RPBE has no dispersion, so it binds large fragments too weakly, to the slab and to each other. A star marks what is adsorbed. Energies are electronic, with no zero-point energy unless they say so. PET-MAD ran with D3 dispersion. The slab is Mo24Si60, with its lowest 48 atoms held, in a cell of 1.24 nm² by 30 Å, with a dipole correction. Its k-mesh is 2×2 shifted for structures and 3×3 for energies, which are extrapolated from a Gaussian smearing of 0.2 eV. Each energy had a search for lower electronic states. rev-vdW-DF2's also tested for a magnet, and the other methods have spin only where it found one. In a bond or a structure the slab's atoms are marked (s) and the layer's (l), and z is from the slab's highest atom under the layer alone. Atoms count as bonded within 1.22 times the sum of their covalent radii plus 0.1 Å, and hollows of different stacking aren't told apart. Wavenumbers are with the slab held still, so by the reduced mass the stretch of a bond to one of its atoms is too low, by up to about half where that atom is much the lighter. The layer is held still too, so the stretch of a heavy atom's bond to one of its light atoms can be several times too low. The layer serves as the surface. Its atoms stay near their places in the lowest arrangement found in which all touch the slab, and none of the slab's moves by over about 1.8 Å. Each energy is taken against that layer alone. Whatever the equation names is added to the whole layer. Whether such a layer would form, or last at a process's temperature, isn't tested here.", "the_layer_alone_in_rev-vdW-DF2": {"copies_by_their_bonds": {"Si to 1 Si": 10, "Si to 1 Mo and 2 Si": 5, "Si to 1 Mo and 3 Si": 2, "no bond to the slab": 2, "Si to 1 Mo and 1 Si": 1, "Si to 1 Mo and 4 Si": 1}, "contacts_of_bonding_length_between_copies": {"Si–Si": 33}, "it_rebuilds_the_face": "It moves atoms of the slab by up to about 1.6 Å."}, "known_errors": ["Against 9 binding energies of H, O and small molecules on Ru, Rh and Ir, derived from measurements, the mean absolute error was 0.33 eV (29% of the mean size) in rev-vdW-DF2, 0.49 (43%) in r²SCAN+rVV10, 0.33 (29%) in optB88-vdW and 0.29 (25%) in RPBE. In rev-vdW-DF2, all of them were too strong. RPBE's error is mostly that of NH₃ and two alkanes, which it binds too weakly or not at all. In rev-vdW-DF2, 7 differences between them of over 0.2 eV (0.61 on average) were 25% off, and 100% had the right sign. So rev-vdW-DF2 missed our pass mark (0.2 eV and 25%, with differences under 50% off and 85% right in sign). Trends between faces are barely tested. No measured case had a halogen, a precursor or a large ligand, or was on Mo or a compound.", "That check is of clean faces. Among spectators only two values were checked, water's binding among O on Ru and CO's barrier to burning among O on Rh (with 0.44 of a layer, against the measured 0.5), and the mean absolute error was 0.18 eV (20% of the mean size) in rev-vdW-DF2, 0.33 (37%) in r²SCAN+rVV10, 0.18 (21%) in optB88-vdW and 0.27 (30%) in RPBE. These are too few for a pass.", "A lower arrangement may exist. A fragment that is no step's reactant has seldom had such a start.", "Of 161 random states and tops on covered faces, a search twice as long from another seed found one lower by over 0.1 eV for 29 (18%), by 1.12 eV at most, and only a higher one for 25. It found one for 1 of the 2 that had none.", "In 14 random cases with no spin in the narrower cells, VASP's r²SCAN+rVV10 gave the saddles' heights over their two ends within 0.008 eV of this program's on average (1.0% of their mean size), and 0.04 eV at worst."], "search": "The learned potential PET-MAD relaxed 112 starts, and then 64 changes to the lowest. The starts brought the free molecule down onto the layer, so a lower form may lie behind a barrier. Another learned potential relaxed the lowest again, with more starts. DFT relaxed 5 of the proposed structures.", "reaction": "SiH3N(CH3)2(g) → SiH3N(CH3)2*", "its_energy_eV": {"covered": {"rev-vdW-DF2": -1.2, "r²SCAN+rVV10": -1.26, "optB88-vdW": -1.33, "RPBE": -0.27, "range": "1.06 eV, 104% of their mean size (0.13 eV without RPBE)", "signs": "agree"}, "clean": {"rev-vdW-DF2": -1.28, "r²SCAN+rVV10": -1.38, "optB88-vdW": -1.3, "RPBE": -0.22}}, "rise_from_the_clean_face_eV": {"rev-vdW-DF2": 0.08, "r²SCAN+rVV10": 0.12, "optB88-vdW": -0.03, "RPBE": -0.05, "range": "0.17 eV, of values near zero (0.15 eV without RPBE)", "signs": "differ, but only by RPBE's"}, "in_rev-vdW-DF2": {"bonded": "N to 1 Si", "bonded_on_the_clean_face": "N to 1 Si", "bonds_to_the_slab_Å": {"N5–Si(l)": [2.0]}, "own_bonds_Å": {"C1–N5": 1.49, "N5–C6": 1.49, "N5–Si10": 1.84, "Si10–H11": 1.48, "Si10–H12": 1.49, "Si10–H13": 1.49}, "bader_charge_e": -0.03, "bader_charges_e": {"C1": 0.26, "N5": -1.51, "C6": 0.27, "Si10": 2.7}, "work_function_eV": {"the_layer_alone": 4.42, "with_it": 3.11}, "wavenumbers_cm-1": "48 49 64 135 163 201 219 245 262 294 328 421 588 632 670 856 883 886 909 998 1081 1100 1154 1208 1382 1407 1426 1434 1444 1451 2148 2195 2229 2926 2930 2999 3003 3014 3019", "structure_Å": "C1 0.00 0.00 5.42; H2 -0.78 -0.77 5.33; H3 0.24 0.17 6.48; H4 0.90 -0.34 4.88; N5 -0.50 1.27 4.79; C6 -1.75 1.71 5.48; H7 -2.53 0.95 5.33; H8 -2.09 2.65 5.04; H9 -1.56 1.84 6.56; Si10 0.80 2.58 4.90; H11 2.08 1.99 4.46; H12 0.82 2.92 6.36; H13 0.32 3.72 4.08; Si(l) -0.87 0.97 2.85"}, "doubts": ["Some of these results are doubtful; see the notes after them."], "notes_on_the_results": {"doubts": ["SiH3N(CH3)2* moves distant atoms of the slab or the layer by up to 0.6 Å, so its energy may include a change of the face itself."]}, "run_times": ["a search for a fragment's layers with the learned potential PET-MAD (113 atoms): 2,237 s on 16 vCPUs (AMD EPYC).", "anneals by molecular dynamics, and relaxations with a learned potential, and not DFT (105 atoms): 147 s on one shared H100.", "relaxations with a learned potential, and not DFT, 2 runs (105 to 118 atoms): 1 to 35 s each on one shared H100.", "rev-vdW-DF2 relaxation of a slab in our DFT code, 10 runs (105 to 118 atoms): 83 to 548 s each on 16 vCPUs (AMD EPYC, Intel Xeon).", "rev-vdW-DF2 single point on a slab in our DFT code, with a search for lower electronic states, 4 runs (105 to 118 atoms): 54 to 846 s each on 16 vCPUs (AMD EPYC, Intel Xeon).", "a search for a fragment's poses with the learned potential PET-MAD (118 atoms): 1,269 s on 16 vCPUs (Intel Xeon).", "r²SCAN+rVV10 single point on a slab in our DFT code, with a search for lower electronic states, 2 runs (105 to 118 atoms): 160 to 295 s each on 16 vCPUs (AMD EPYC, Intel Xeon).", "optB88-vdW single point on a slab in our DFT code, with a search for lower electronic states, 2 runs (105 to 118 atoms): 58 to 61 s each on 16 vCPUs (AMD EPYC).", "RPBE single point on a slab in our DFT code, with a search for lower electronic states, 2 runs (105 to 118 atoms): 38 to 73 s each on 16 vCPUs (AMD EPYC, Intel Xeon).", "rev-vdW-DF2 force constants of an adsorbate by finite differences in our DFT code, 3 runs (118 atoms): 330 to 1,825 s each on 16 vCPUs (AMD EPYC, Intel Xeon)."]}